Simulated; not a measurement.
{"formula": "AuScO2", "space_group": "P6_3/mmc", "property": "elastic stiffness", "method": {"name": "r²SCAN, from the stresses under strains of about 1% with the atoms relaxed, at 0 K", "program": "dft", "known_error": "In our tests of r²SCAN on semiconductors and insulators without moments, the bulk modulus was typically 6% from the measured one (167 crystals), and the shear modulus 4%, mostly too high (57)."}, "notes": ["The constants are the independent ones, in Voigt's notation, with x along a and y in the plane of a and b.", "The first three moduli are a polycrystal's, as Hill's means of Reuss's and Voigt's bounds, and they give the sound speeds and the Debye temperature. The hydrostatic bulk modulus is a single crystal's, in the limit of zero pressure. The minimum conductivity is Cahill's estimate of what vibrations alone would carry in the same solid fully disordered, at high temperature, and isn't the crystal's.", "An elastically stable crystal can still have unstable vibrations.", "The values leave out spin–orbit coupling.", "The remaining notes are on the crystal's structure and ground state.", "In our tests on compounds of Rh, Ir, Pd, Pt or Au with oxygen or a halogen, the gap in r²SCAN was typically 30 to 50% narrower than HSE06's, which may itself be too wide.", "With spin–orbit coupling a gap in r²SCAN is usually too narrow, so it needn't be nearer the real one than the gap without."], "caution": "Some of these results are doubtful; see the notes after them.", "values": {"bulk_modulus_GPa": 150, "shear_modulus_GPa": 44.1, "young_modulus_GPa": 121, "poisson_ratio": 0.37, "elastically_stable": true, "elastic_constants_GPa": {"C11": 216, "C12": 75.6, "C13": 113, "C33": 383, "C44": 17.7}, "density_g_per_cm3": 8.24, "hydrostatic_bulk_modulus_GPa": 142, "bulk_modulus_bounds_GPa": [142, 158], "shear_modulus_bounds_GPa": [32.9, 55.4], "universal_anisotropy_index": 3.5, "bulk_over_shear_modulus": 3.4, "young_moduli_along_x_y_z_GPa": [173, 173, 295], "linear_compressibilities_along_x_y_z_per_TPa": [3.13, 3.13, 0.76], "longitudinal_sound_speed_km_per_s": 5.03, "transverse_sound_speed_km_per_s": 2.31, "mean_sound_speed_km_per_s": 2.61, "debye_temperature_K": 324, "minimum_lattice_thermal_conductivity_W_per_m_K": 0.93}, "structure": {"cell": {"a": 3.236, "c": 12.168}, "sites": [["Au", "2c", "1/3", "2/3", 0.25], ["Sc", "2a", 0, 0, 0], ["O", "4f", "1/3", "2/3", 0.082]], "relaxed_in": "r²SCAN", "starting_structure": "a calculated one from the Materials Project"}, "ground_state": {"method": "r²SCAN", "program": "dft", "energy_above_hull_meV_per_atom": 17, "magnetic_order": "none"}, "notes_on_the_results": {"notes": ["The crystal is so anisotropic that its polycrystal's shear modulus, and what follows from that, is only a rough guide."]}, "run_times": {"this_property": ["r²SCAN relaxation in a fixed cell for the elastic constants, 5 runs (8 atoms, 243 k-points): from 8 s (1 step) to 14 s (4 steps) on 4 vCPUs, summing to 53 s."]}}